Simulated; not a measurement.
{"formula": "BeP2", "space_group": "C2/c", "property": "point defect", "of": {"defect": "interstitial H"}, "method": {"name": "HSE06 supercell at one k-point, with the atoms held where r²SCAN left them after a search in PBEsol, and corrected for its size", "program": "VASP 6.6.1, with our DFT code for the band gap and the permittivities, and pydefect 0.10.1 for the correction", "known_error": "Hydrogen's levels were 0.09 eV from measured ones on average in eight semiconductors."}, "notes": ["Charges from +1 to −1 were calculated, in a supercell of 72 atoms whose images lie 10.0 Å apart. There, at one mean-value k-point, away from Γ, VASP relaxed 13 defect structures with PBEsol, and then, with r²SCAN, the best at each charge that the defect held. A relaxation stops, often at its first step in the second functional, once it is predicted to gain under 4 meV more in the first or 8 meV in the second, and that gain is counted. One that runs out of steps may have up to 50 meV left. The size correction (after Kumagai and Oba) uses a static permittivity of 9.2 to 9.4 by axis.", "Only its likeliest places were calculated, so a lower one may have been missed. Only the nearest neighbours are listed, so longer bonds may be left out."], "structure": {"cell": {"a": 10.041, "b": 10.04, "c": 7.923, "beta": 108.42}, "sites": [["Be", "8f", 0.0835, 0.1864, 0.0765], ["Be", "8f", 0.1703, 0.4394, 0.4269], ["P", "4e", 0, 0.067, 0.25], ["P", "4e", 0, 0.5578, 0.25], ["P", "8f", 0.0807, 0.312, 0.5796], ["P", "8f", 0.1659, 0.064, 0.9158], ["P", "8f", 0.2462, 0.3122, 0.2531]], "relaxed_in": "r²SCAN", "starting_structure": "a calculated one from the Materials Project"}, "values": {"host_band_gap_eV": 1.55, "stable_charges": [1, -1], "transition_levels": [{"charges": "+1/-1", "above_valence_band_eV": 1.15, "below_conduction_band_eV": 0.4}]}, "ground_state": {"method": "r²SCAN", "program": "our DFT code", "energy_above_hull_meV_per_atom": 0, "magnetic_order": "none"}, "notes_on_the_results": {"notes": ["VASP then ran HSE06 on three of the defect's structures and on the perfect cell, with the atoms held. Those are the states that were stable in r²SCAN or might become so, and the hybrid hasn't tested any other charge. The valence-band top is the perfect cell's highest level, moved by r²SCAN's step from its k-point to the true top, and the gap of 1.5 eV is HSE06's by our DFT code.", "As the Fermi level rises through the gap, the defect's charge goes from +1 to −1. (+1/−1) lies 1.15 eV above the valence-band top and 0.40 eV below the conduction-band bottom. It takes more than one electron at once (negative U), and there the charge 0 lies 0.33 eV higher by a hydrogen-like estimate.", "Counting from the valence-band top, the study from r²SCAN's energies, in the same gap, has (+1/−1) at 1.19 eV.", "At a charge of +1, it has 1 P at 1.40 Å and 1 Be at 1.65 Å. At a charge of −1, it has 1 Be at 1.72 Å and 1 P at 2.09 Å.", "The remaining notes are on the crystal's structure and ground state.", "At its size, the gap in r²SCAN is typically 20 to 40% too narrow, by our tests, and can be under half the real one."]}, "run_times": {"this_property": ["Our DFT code, r²SCAN single point (24 atoms, 32 k-points): 19 s on 4 vCPUs (Intel Xeon).", "Our DFT code, HSE06 single point with band energies (24 atoms, 45 k-points, bands at 4 k-points): 2.4 min on 16 vCPUs (AMD EPYC).", "Our DFT code, r²SCAN single point with band energies (24 atoms, 48 k-points, bands at 4 k-points): 22 s on 4 vCPUs (Intel Xeon).", "Our DFT code, r²SCAN DFPT Γ-point phonons, permittivity and Born charges with their ground state (24 atoms, 60 k-points, further k-points of its own for the field's response): 52 s on 16 vCPUs (AMD EPYC).", "pydefect, finite-size charge corrections, 15 runs: 2 to 3 s each on 4 vCPUs (AMD EPYC), summing to 33 s.", "Its runs, timed or not, include those on the perfect crystal, and the semilocal search for the defect's structures."]}}